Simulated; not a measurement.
{"formula": "Rb3SbH2", "space_group": "P-1", "property": "band gap", "method": {"name": "HSE06, without phonons or spin–orbit coupling, but for the values that name the coupling", "program": "dft", "known_error": "In our tests on 150 semiconductors to which it gave 1 to 4 eV, HSE06 missed the measured gap by 0.3 eV on average, and was up to about 1 eV too narrow in ionic ones."}, "notes": ["HSE06's band edges were sought on its k-mesh, at points where the ground state's bands lie at or near their edges, and where its own levels pointed to a narrower gap. So a place that symmetry doesn't fix is usually taken from those bands, and is only rough.", "The change that spin–orbit coupling makes to the gap is from HSE06 made self-consistent with it.", "In our tests on 16 gaps under 4 eV, HSE06 with the coupling was 0.2 eV narrower than measured on average, and it can be 1 eV narrower in an ionic crystal.", "Coordinates of k are in the reciprocal axes of the conventional cell."], "structure": {"cell": {"a": 4.889, "b": 5.752, "c": 13.694, "alpha": 93.73, "beta": 90.34, "gamma": 89.98}, "sites": [["Rb", "2i", 0.2465, 0.2638, 0.0926], ["Rb", "2i", 0.2488, 0.7891, 0.39], ["Rb", "2i", 0.2521, 0.6899, 0.6476], ["Sb", "2i", 0.2478, 0.2193, 0.8176], ["H", "2i", 0.2498, 0.277, 0.4678], ["H", "2i", 0.3955, 0.776, 0.1823]], "relaxed_in": "r²SCAN+rVV10", "starting_structure": "a calculated one from the Alexandria database"}, "values": {"band_gap_eV": 2.1, "gap_type": "indirect", "valence_top_at": "zone-boundary point k = (0.5, 0, −0.5)", "conduction_bottom_at": "zone-boundary point k = (0, 0, 0.5)", "least_direct_gap_eV": 2.18, "least_direct_gap_at": "near k = (0.06, 0, −0.5)", "band_gap_with_spin_orbit_eV": 2.03, "least_direct_gap_with_spin_orbit_eV": 2.17}, "ground_state": {"method": "r²SCAN+rVV10", "program": "dft", "energy_above_hull_meV_per_atom": 26, "band_gap_eV": 1.78, "band_gap_with_spin_orbit_eV": 1.71, "magnetic_order": "none"}, "run_times": {"this_property": ["HSE06 single point with band energies, 2 runs (12 atoms): 11 s (12 k-points, bands at 3 k-points) and 27 s (24 k-points, bands at 5 k-points) on 16 vCPUs (Intel Xeon).", "HSE06+SOC single point with band energies (12 atoms, 12 k-points, bands at 3 k-points): 96 s on 16 vCPUs (Intel Xeon).", "Together these used 36 vCPU-minutes."]}}